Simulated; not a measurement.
{"formula": "MoFeCo6", "space_group": "P4/mmm", "property": "magnetocrystalline anisotropy and orbital moments", "method": {"name": "r²SCAN with spin–orbit coupling, in the projected form, by second variation, summed by tetrahedra, without the spins' canting", "program": "dft", "known_error": "On 20 ferromagnetic metals in our tests, given their measured structures and orders, it had the measured easy direction for 16 and the anisotropy constant within a factor of two for 10, but another order can reverse its sign. r²SCAN has no unique form for spins that can tilt. On 60 random magnets with small cells, in the DFT code but with smearing, older PAW data and coarser k-meshes, the spin–orbit part in its multicollinear form, which we trust less, differed from the projected form's by a median of 21%, and had the other sign for 6."}, "notes": ["The anisotropy is for 0 K, and includes the dipolar energy. We haven't tested the orbital moments against measurements.", "An element's sites are numbered as they come in the structure.", "The remaining notes are on the crystal's structure and ground state.", "r²SCAN puts the magnetic metals Cr, Fe and Co too low in energy beside many of their compounds, so one that has been made can seem unstable, most of all where that element is among its competing phases.", "r²SCAN can give a metal moments that are too large, or that the real one lacks, and can choose the wrong order."], "caution": "Some of these results are doubtful; see the notes after them.", "values": {"anisotropy_constant_MJ_per_m3": -0.032, "anisotropy_energy_meV_per_magnetic_atom": -0.0026, "easy_plane_at_right_angles_to": "c", "direction_is_clear_of_the_k_point_error": false, "spin_magnetisation_T": 1.31, "orbital_moments_μB": {"spins along c": {"Mo": 0.011, "Fe": 0.052, "Co1": 0.06, "Co2": 0.057}, "spins along a": {"Mo": 0.005, "Fe": 0.051, "Co1": 0.067, "Co2": 0.054}}}, "structure": {"cell": {"a": 5.052, "c": 3.512}, "sites": [["Mo", "1a", 0, 0, 0], ["Fe", "1c", 0.5, 0.5, 0], ["Co", "2f", 0, 0.5, 0], ["Co", "4k", 0.2537, 0.2537, 0.5]], "relaxed_in": "r²SCAN", "starting_structure": "a calculated one from the Alexandria database"}, "ground_state": {"method": "r²SCAN", "program": "dft", "energy_above_hull_meV_per_atom": 189, "magnetic_order": "ferromagnetic"}, "notes_on_the_results": {"notes": ["Spin–orbit coupling is added to the collinear state by second variation. In r²SCAN the spin moments within atomic spheres are Mo −0.42, Fe 3.05, Co1 1.51, Co2 1.32 μB. The magnetic atoms are taken to be those of Fe, Co1 and Co2.", "The spins come out lying in the plane at right angles to c. Along c they cost 0.0026 meV per magnetic atom more, so K = −0.032 MJ/m³, to within about 0.041 from the k-points and how they are summed. K is too near its error, so which direction is easier isn't settled.", "In meV per magnetic atom, the energy along a less that along c is made of −0.0004 from spin–orbit coupling in second variation with smearing, −0.0066 from removing the smearing and +0.0044 from the dipolar fields between the atoms (without a sample's shape). Half the change in each element's spin–orbit energy is Mo +0.0066, Fe +0.0045, Co −0.0117. That splits what two elements cause together equally between them, and would add up to the first part if second order were exact. The shares leave out what removing the smearing adds, so they are at best a rough guide to which element causes the anisotropy.", "Orbital moments are means over a site's atoms, projected on orthogonalised (Löwdin) atomic orbitals, in second variation, and positive where parallel to the atom's spin.", "The anisotropy field 2|K|/M would be 0.062 T, but no field, magnetic hardness or energy product is given as a value, since K's sign isn't settled.", "The elements' parts nearly cancel, so second variation may be far off a self-consistent result.", "The dipolar part is summed over the spin density of the run without spin–orbit coupling. It leaves out each atom's field on itself, taking an atom to be all the points that lie nearest to it.", "In its projected form, r²SCAN sees the spin density only along the direction that is being tested, so a tilt of the spins away from that direction has no exchange field. Symmetry lets the spins cant when they lie along some of these directions. The projected form leaves out the energy of that canting, which can exceed the whole anisotropy, and reverse its sign.", "By the DFT code's own check, second variation's spin–orbit part may be off even in sign, through terms of higher order in the coupling or too coarse a k-mesh.", "The finest k-mesh has 3,456 points. The directions' energies are summed on it by tetrahedra, which have no smearing but converge more slowly with the k-mesh. The density, the spin and orbital moments and the elements' shares have a Gaussian smearing of 0.1 eV. The PAW data and the cutoff, of 561 eV, are the defaults of the DFT code."]}, "run_times": {"this_property": ["r²SCAN single point (8 atoms, 432 k-points, spin-polarised): 51 s on 4 vCPUs (Intel Xeon).", "NumPy and SciPy, dipolar sum over the spin density: 6 s on 4 vCPUs (Intel Xeon).", "r²SCAN single point with force-theorem magnetic anisotropy, continued from the converged state (8 atoms, 432 k-points, 3,456-point k-mesh for the non-self-consistent bands, spin-polarised): 5.6 min on 4 vCPUs (Intel Xeon).", "Together these used 26 vCPU-minutes."]}}